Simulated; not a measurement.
{"formula": "Ta8CN7", "space_group": "Fm-3m", "property": "vacancy", "of": {"defect": "C vacancy", "charge": 0}, "method": {"name": "r²SCAN supercell, relaxed in a fixed cell", "program": "dft", "known_error": "In 25 pure metals the vacancy's energy was 0.3 eV from the measured one on average and up to 1.1 eV off; no alloy or metallic compound was checked, and of magnetic compounds only two oxides, whose O vacancies were 0.3 and 0.9 eV too high."}, "notes": ["The values leave out spin–orbit coupling."], "structure": {"cell": {"a": 8.817}, "sites": [["Ta", "8c", 0.25, 0.25, 0.25], ["Ta", "24e", 0.2426, 0, 0], ["C", "4a", 0, 0, 0], ["N", "4b", 0.5, 0.5, 0.5], ["N", "24d", 0, 0.25, 0.25]], "relaxed_in": "r²SCAN", "starting_structure": "an ordered model of a disordered alloy, made by putting other elements into a structure from the Materials Project or the Crystallography Open Database and relaxing it with the learned potential PET-OMat"}, "values": {"formation_energy_with_its_atom_put_in_its_element_eV": null, "element_as": null, "change_of_net_moment_muB": null}, "ground_state": {"method": "r²SCAN", "program": "dft", "energy_above_hull_meV_per_atom": 325, "magnetic_order": "none"}, "notes_on_the_results": {"notes": ["Its energy isn't settled. The crystal itself has a lower form, into which the defect lets it relax. With the atom put back, the supercell of 96 atoms relaxes to 31 meV per atom under the crystal, or 2.95 eV in all. There N has moved furthest, by 0.25 Å, and to within 0.1 Å the space group is C2/m. The electrons or holes that it frees crowd the bands of so small a supercell, which can make its energy far too high. In a supercell of 96 atoms that repeats every 10.8 Å, the calculation gave −0.03 eV for the vacancy, against graphite (space group P6_3/mmc). The vacancy is set against the supercell relaxed without it, which lies 2.95 eV under the undistorted crystal. A lone vacancy's energy in this crystal may be very different, so nothing here counts as a value. A learned potential (PET-OMat) finds the crystal itself ready to distort, as DFT does, so DFT started from the undistorted crystal. Other minima weren't looked for, and one may be lower."]}, "run_times": {"this_property": ["The learned potential PET-OMat, relaxations of a supercell with a vacancy (95 atoms, 1 defect position): 65 s on 16 vCPUs (AMD EPYC).", "r²SCAN relaxation in a fixed cell, 2 runs (3×3×3 k-mesh): 1.9 min (96 atoms, 11 steps) and 2.8 min (95 atoms, 13 steps) on 16 vCPUs (AMD EPYC).", "r²SCAN single point, 4 runs: from 85 s (95 atoms, 3×3×3 k-mesh, spin-polarised) to 2.5 min (96 atoms, 135 k-points) on 16 vCPUs (AMD EPYC), summing to 7.8 min.", "r²SCAN single point, 2 runs (16 atoms): 15 s (162 k-points) and 52 s (810 k-points) on 4 vCPUs (AMD EPYC).", "Together these used 3.7 vCPU-hours.", "Its runs, timed or not, include those on the perfect crystal, but not any shared ones behind its element's energy."]}}